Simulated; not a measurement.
{"formula": "Li2AgIrCl8", "space_group": "P-1", "property": "band gap", "method": {"name": "HSE06, without phonons or spin–orbit coupling", "program": "dft", "known_error": "We have no test on such magnets, and in our tests on 44 magnetic insulators of 3d metals HSE06 missed the measured gap by 0.7 eV on average."}, "notes": ["In our tests on eight semiconductors of Ru or Ir, HSE06's gaps were 0.3 eV wider than measured on average, and r²SCAN's were the nearer in six.", "HSE06 with spin–orbit coupling isn't set up here for magnets.", "Spin–orbit coupling, which is left out, may change this gap.", "An atomic sphere holds only a third to three quarters of a 4d or 5d ion's spin.", "Coordinates of k are in the reciprocal axes of the conventional cell.", "The remaining notes are on the crystal's structure and ground state.", "Without a U, r²SCAN can turn an insulating oxide or halide with moments into a metal.", "r²SCAN can give a metal moments that are too large, or that the real one lacks, and can choose the wrong order."], "caution": "The crystal's structure or ground state is in some doubt; see the notes after the results.", "structure": {"cell": {"a": 5.945, "b": 6.209, "c": 7.649, "alpha": 85.01, "beta": 84.28, "gamma": 79.06}, "sites": [["Li", "2i", 0.4436, 0.4493, 0.2597], ["Ag", "1a", 0, 0, 0], ["Ir", "1b", 0, 0, 0.5], ["Cl", "2i", 0.1794, 0.1404, 0.7079], ["Cl", "2i", 0.2235, 0.151, 0.2717], ["Cl", "2i", 0.2751, 0.6769, 0.5088], ["Cl", "2i", 0.292, 0.6779, 0.0002]], "relaxed_in": "r²SCAN", "starting_structure": "a calculated one from the Alexandria database"}, "values": {"band_gap_eV": 0.22, "gap_type": "direct", "valence_top_at": "zone-boundary point k = (0, 0.5, 0.5)", "conduction_bottom_at": "zone-boundary point k = (0, 0.5, 0.5)", "least_direct_gap_eV": 0.22, "band_gap_with_spin_orbit_eV": null, "sizes_of_the_largest_moments_within_atomic_spheres_μB": {"Ir": 0.48, "Ag": 0.35, "Cl": 0.11}}, "ground_state": {"method": "r²SCAN", "program": "dft", "energy_above_hull_meV_per_atom": 24, "band_gap_eV": 0.0, "band_gap_with_spin_orbit_eV": 0.0, "magnetic_order": "ferromagnetic", "kind_of_order_is_decided_in_this_method": false}, "notes_on_the_results": {"notes": ["Both edges belong to the minority spin.", "The valence bands are as high at the zone-boundary point k = (0.5, 0, 0.5), to within 0.01 eV.", "HSE06's run for the gap ends with other moments than the ground state's: the net moment per formula unit goes from 0.46 to 0.00 μB, the moment on one Ag goes from 0.01 to 0.35 μB and some moments are opposed to the others.", "The remaining notes are on the crystal's structure and ground state.", "The magnetic order is undecided, since the lowest states are too close to rank with confidence.", "The moments vanish in a run with spin–orbit coupling, so the magnetic order that is given may exist only without it."]}, "run_times": {"this_property": ["HSE06 single point with band energies, 3 runs (12 atoms, 60 k-points, spin-polarised): from 1.7 min (bands at 13 k-points) to 2.3 min (bands at 7 k-points) on 16 vCPUs (Intel Xeon), summing to 6.2 min.", "PBEsol+U single point, 6 runs (12 atoms, 12 k-points, spin-polarised): 9 to 11 s each on 4 vCPUs (Intel Xeon), summing to 59 s.", "PBEsol+U search for the lowest filling of the orbitals (12 atoms, 12 k-points, spin-polarised, light settings): 15 s on 4 vCPUs (Intel Xeon).", "Together these used 1.7 vCPU-hours."]}}